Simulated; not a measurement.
{"formula": "Sr4Rh2Ga3", "space_group": "C2/m", "property": "relaxed structure and formation energy", "method": {"name": "r²SCAN", "program": "dft", "known_error": "On alloys and other crystals with few anions or none in our tests, it missed measured formation enthalpies by 0.05 eV per atom and volumes by 1.5% on average. Its competing phases and elements may have used any of our builds. Put on one zero, their energies agreed within 0.13 meV per atom in nine of ten, but about one magnetic run in fifty ended in another state."}, "notes": ["A learned potential took the relaxation's first steps, and DFT finished it. No distortion of lower symmetry was looked for, except any that an order of spins or orbitals brings, so the crystal may be unstable against one.", "The hull is built from a list of measured and predicted phases of these elements, in the same method. Most of those were relaxed by a learned potential and then loosely by DFT, which in a few left the potential's cell as it was.", "In our tests the cohesive energies of 22 transition metals missed by 0.4 eV per atom on average, and a compound carries its elements' errors in proportion.", "The states at the Fermi level are averaged over about 0.1 eV.", "A label such as Sr1 counts that element's sites, in the structure's order.", "The formation energy is relative to fcc Sr (ferromagnetic in r²SCAN, unlike the real metal; the moments lower that metal by about 8 meV per Sr atom), fcc Rh and α-Ga.", "Our list of phases has no other structure of this formula, so none was compared."], "values": {"formation_energy_eV_per_atom": -0.514, "energy_above_hull_meV_per_atom": 67, "cohesive_energy_eV_per_atom": 3.47, "band_gap_eV": 0.0, "states_at_fermi_level_per_eV_per_atom": 0.55, "unenhanced_sommerfeld_coefficient_mJ_per_K2_per_mol_of_atoms": 1.29, "density_g_per_cm3": 5.28, "volume_Å3_per_atom": 26.76, "magnetic_order": "none", "dimensions_of_bonding": 3, "is_polar": false, "nearest_neighbours_Å": {"Rh–Ga": 2.54, "Sr–Rh": 3.0}, "neighbours": {"Sr1": "3 Rh (2 at 3.21 and 1 at 3.69 Å), 4 Ga (1 at 3.26, 2 at 3.44 and 1 at 3.62 Å) and 7 Sr at 3.75 to 3.99 Å", "Sr2": "2 Rh at 3.00 and 3.39 Å, 6 Ga (2 at 3.35 and 4 at 3.43 Å) and 6 Sr at 3.50 to 3.99 Å", "Rh": "4 Ga at 2.54 Å, 5 Sr at 3.00 to 3.69 Å and 1 Rh at 3.15 Å", "Ga1": "4 Rh at 2.54 Å, 2 Ga at 2.88 Å and 6 Sr (4 at 3.43 and 2 at 3.62 Å)", "Ga2": "2 Rh at 2.54 Å (104° apart), 1 Ga at 2.88 Å and 7 Sr at 3.26 to 3.44 Å"}, "lowest_mixture_of_other_formulas": [{"formula": "SrRhGa", "space_group": "P4/nmm", "share_of_atoms": 0.667, "formation_energy_eV_per_atom": -0.699, "structure_is_from": "OQMD"}, {"formula": "Sr8Ga7", "space_group": "P2_13", "share_of_atoms": 0.238, "formation_energy_eV_per_atom": -0.481, "structure_is_from": "the Materials Project"}, {"formula": "Sr", "share_of_atoms": 0.095}], "energy_above_that_mixture_meV_per_atom": 67}, "structure": {"cell": {"a": 16.901, "b": 3.995, "c": 7.587, "beta": 109.89}, "sites": [["Sr", "4i", 0.2279, 0, 0.1904], ["Sr", "4i", 0.4247, 0, 0.6114], ["Rh", "4i", 0.4173, 0, 0.0517], ["Ga", "2a", 0, 0, 0], ["Ga", "4i", 0.0998, 0, 0.7582]], "relaxed_in": "r²SCAN", "before_relaxation": {"source": "a calculated one from the Alexandria database", "space_group": "C2/m", "cell": {"a": 17.037, "b": 4.011, "c": 7.62, "beta": 109.99}, "sites": [["Sr", "4i", 0.2273, 0, 0.1906], ["Sr", "4i", 0.4251, 0, 0.6135], ["Rh", "4i", 0.416, 0, 0.0501], ["Ga", "2a", 0, 0, 0], ["Ga", "4i", 0.101, 0, 0.7539]]}}, "notes_on_the_results": {"notes": ["No moments survive from a start with parallel spins."]}, "run_times": {"relaxation_and_ground_state": ["The learned potential PET-MAD, first guess at the structure, which DFT may not use (9 atoms): 10 s on 4 vCPUs (AMD EPYC).", "r²SCAN single point, 2 runs (9 atoms): 15 s (160 k-points, light settings) and 17 s (36 k-points, spin-polarised) on 4 vCPUs (AMD EPYC).", "r²SCAN single point, 2 runs (9 atoms): 13 s (432 k-points) and 15 s (160 k-points, spin-polarised, light settings) on 16 vCPUs (AMD EPYC).", "r²SCAN relaxation, 2 runs (9 atoms, 5 steps): 10 s (160 k-points) and 21 s (432 k-points) on 16 vCPUs (AMD EPYC).", "r²SCAN single point with band energies (9 atoms, 200 k-points, bands at 282 k-points): 13 s on 16 vCPUs (Intel Xeon).", "Together these used 22 vCPU-minutes."]}}